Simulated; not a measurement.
{"formula": "PdPt5Sn2", "space_group": "Pbam", "property": "relaxed structure and formation energy", "method": {"name": "r²SCAN", "program": "our DFT code", "known_error": "On alloys and other crystals with few anions or none in our tests, it missed measured formation enthalpies by 0.05 eV per atom and volumes by 1.5% on average. Its competing phases and elements may have used any of our builds. Put on one zero, their energies agreed within 0.13 meV per atom in nine of ten, but about one magnetic run in fifty ended in another state."}, "notes": ["A learned potential took the relaxation's first steps, and DFT finished it. No distortion of lower symmetry was looked for, except any that an order of spins or orbitals brings, so the crystal may be unstable against one.", "The values with spin–orbit coupling rest on a further run, with no atom moved. All the others leave it out. In our tests on six compounds, our DFT code and VASP differed by 0.01 eV per atom on average in the coupling's effect on the formation energy.", "The hull is built from a list of measured and predicted phases of these elements, in the same method. Most of those were relaxed by a learned potential and then loosely by DFT, which in a few left the potential's cell as it was.", "In our tests the cohesive energies of 22 transition metals missed by 0.4 eV per atom on average, and a compound carries its elements' errors in proportion.", "The states at the Fermi level are averaged over about 0.1 eV.", "A label such as Pt1 counts that element's sites, in the structure's order.", "The formation energy is relative to fcc Pd (ferromagnetic in r²SCAN, unlike the real metal; the moments lower that metal by about 10 meV per Pd atom), fcc Pt and grey Sn.", "Our list of phases has no other structure of this formula, so none was compared.", "r²SCAN puts grey tin, the reference for Sn, about 0.1 eV per atom too far below white tin, the metal (against the real difference in Mehl et al., arXiv:2010.07168). So a metal's formation energy can be about 0.1 eV too high for each Sn atom, as our fit to measured intermetallics also finds, with a wide scatter. That changes its energy above the hull only where elemental Sn is a competing phase."], "values": {"formation_energy_eV_per_atom": -0.422, "energy_above_hull_meV_per_atom": 0, "cohesive_energy_eV_per_atom": 5.3, "band_gap_eV": 0.0, "states_at_fermi_level_per_eV_per_atom": 0.28, "unenhanced_sommerfeld_coefficient_mJ_per_K2_per_mol_of_atoms": 0.66, "density_g_per_cm3": 16.86, "volume_Å3_per_atom": 16.24, "magnetic_order": "none", "formation_energy_with_spin_orbit_eV_per_atom": -0.386, "band_gap_with_spin_orbit_eV": 0.0, "states_at_fermi_level_with_spin_orbit_per_eV_per_atom": 0.31, "dimensions_of_bonding": 3, "is_polar": false, "nearest_neighbours_Å": {"Pd–Sn": 2.83, "Pt–Sn": 2.83, "Pt–Pt": 2.84}, "neighbours": {"Pd": "4 Sn at 2.83 Å and 8 Pt (2 at 2.84 and 6 at 2.85 Å) [cuboctahedron]", "Pt1": "6 Pt at 2.84 Å, 2 Pd at 2.84 Å and 4 Sn at 2.85 Å [cuboctahedron]", "Pt2": "7 Pt at 2.84 Å, 4 Sn at 2.85 Å and 1 Pd at 2.85 Å [cuboctahedron]", "Pt3": "4 Sn (1 at 2.83, 1 at 2.84 and 2 at 2.85 Å), 6 Pt at 2.84 Å and 2 Pd at 2.85 Å [cuboctahedron]", "Sn": "2 Pd at 2.83 Å and 10 Pt (1 at 2.83, 1 at 2.84 and 8 at 2.85 Å) [cuboctahedron]"}, "shortest_distances_of_other_pairs_Å": {"Sn–Sn": 3.98}, "lowest_mixture_of_other_formulas": [{"formula": "Pt3Sn", "space_group": "Pm-3m", "share_of_atoms": 0.5, "formation_energy_eV_per_atom": -0.393, "structure_is_from": "the Materials Project"}, {"formula": "Pt2PdSn", "space_group": "P4/mmm", "share_of_atoms": 0.5, "formation_energy_eV_per_atom": -0.448, "structure_is_from": "OQMD"}], "energy_above_that_mixture_meV_per_atom": -1}, "structure": {"cell": {"a": 5.688, "b": 11.374, "c": 4.017}, "sites": [["Pd", "2a", 0, 0, 0], ["Pt", "2c", 0, 0.5, 0], ["Pt", "4g", 0.0029, 0.2505, 0], ["Pt", "4h", 0.2477, 0.625, 0.5], ["Sn", "4h", 0.2462, 0.8759, 0.5]], "relaxed_in": "r²SCAN", "before_relaxation": {"source": "a calculated one from the Alexandria database", "space_group": "Pbam", "cell": {"a": 5.731, "b": 11.471, "c": 4.055}, "sites": [["Pd", "2a", 0, 0, 0], ["Pt", "2c", 0, 0.5, 0], ["Pt", "4g", 0.0036, 0.2507, 0], ["Pt", "4h", 0.2473, 0.6255, 0.5], ["Sn", "4h", 0.2458, 0.8762, 0.5]]}}, "notes_on_the_results": {"notes": ["The relaxed crystal is itself among the listed phases, one from Alexandria.", "No lower state came from starting with parallel spins.", "It has no gap, as the valence and conduction bands overlap, by at least 0.50 eV.", "With spin–orbit coupling it has no gap, as the valence and conduction bands overlap by at least 0.30 eV. Without it there is none, as they overlap by at least 0.50 eV. The two overlaps come from different k-points, so a change in them needn't all be the coupling's."]}, "run_times": {"relaxation_and_ground_state": ["The learned potential PET-MAD, first guess at the structure, which DFT may not use (16 atoms): 13 s on 4 vCPUs (AMD EPYC).", "Our DFT code, r²SCAN single point, 2 runs (16 atoms): 21 s (150 k-points, light settings) and 26 s (32 k-points, spin-polarised) on 4 vCPUs.", "Our DFT code, r²SCAN single point, 3 runs (16 atoms): from 13 s to 21 s (both of those: 150 k-points, spin-polarised, light settings) on 16 vCPUs, summing to 51 s.", "Our DFT code, r²SCAN relaxation (16 atoms, 140 k-points, 5 steps): 13 s on 16 vCPUs (AMD EPYC).", "Our DFT code, r²SCAN single point with band energies, 4 runs (16 atoms, 180 k-points): from 9 s (bands at 21 k-points) to 38 s (bands at 43 k-points) on 16 vCPUs, summing to 1.8 min.", "Our DFT code, r²SCAN single point with density of states (16 atoms, 72 k-points, 576-point k-mesh for the density of states): 11 s on 16 vCPUs (AMD EPYC).", "Our DFT code, r²SCAN+SOC single point with density of states (16 atoms, 72 k-points, 576-point k-mesh for the density of states): 67 s on 16 vCPUs (AMD EPYC).", "Our DFT code, r²SCAN+SOC single point with band energies (16 atoms, 72 k-points, bands at 16 k-points): 24 s on 16 vCPUs (AMD EPYC).", "Together these used 77 vCPU-minutes."]}}